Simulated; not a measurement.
{"formula": "Zr6MnAs2", "space_group": "P-62m", "property": "electric field gradients and quadrupole couplings", "method": {"name": "r²SCAN", "program": "dft", "known_error": "In our tests on 74 crystals, none a known magnet or with a U, 83 quadrupole couplings lay typically 10% from the measured ones, but small ones can be far off, and in four salts with nearly degenerate d orbitals Fe's Mössbauer splittings were mostly 1.6 to 3 times too large."}, "notes": ["The gradients are for atoms at rest. Vzz is the tensor's principal value of largest size. A coupling is the size of eQVzz/h, for the isotope's tabulated quadrupole moment Q (Stone, IAEA, INDC(NDS)-0833, 2021). A site's number counts its element's sites in the structure's order.", "The remaining notes are on the crystal's structure and ground state.", "r²SCAN can give a metal moments that are too large, or that the real one lacks, and can choose the wrong order."], "caution": "Some of these results are doubtful; see the notes after them.", "values": {"sites": {"Zr1": {"Vzz_1e21_V_per_m2": -7.0, "asymmetry": 0.18, "isotope": "91Zr", "quadrupole_coupling_size_MHz": 29.8, "highest_NQR_line_MHz": 8.88}, "Zr2": {"Vzz_1e21_V_per_m2": -1.88, "asymmetry": 0.7, "isotope": "91Zr", "quadrupole_coupling_size_MHz": 8.0, "highest_NQR_line_MHz": 2.23}, "Mn": {"Vzz_1e21_V_per_m2": 2.55, "asymmetry": 0.02, "isotope": "55Mn", "quadrupole_coupling_size_MHz": 20.4, "highest_NQR_line_MHz": 6.11}, "As": {"Vzz_1e21_V_per_m2": 0.41, "asymmetry": 0.04, "Vzz_axis": "along c", "isotope": "75As", "quadrupole_coupling_size_MHz": 3.1, "highest_NQR_line_MHz": 1.55}}}, "structure": {"cell": {"a": 7.456, "c": 3.715}, "sites": [["Zr", "3f", 0.414, 0, 0], ["Zr", "3g", 0.7506, 0, 0.5], ["Mn", "1a", 0, 0, 0], ["As", "2d", "1/3", "2/3", 0.5]], "relaxed_in": "r²SCAN", "starting_structure": "a calculated one from the Open Quantum Materials Database"}, "ground_state": {"method": "r²SCAN", "program": "dft", "energy_above_hull_meV_per_atom": 50, "magnetic_order": "antiferromagnetic"}, "notes_on_the_results": {"notes": ["By Löwdin's projections, As's p orbital along the axis of Vzz holds 1.30 electrons, and the two across it 1.30 each on average. These counts move charge from anions to cations, so they compare only between sites with like neighbours, and to about 0.03 electron. In our tests an imbalance of under 0.2 electron followed the gradient poorly.", "At Zr1, Zr2 and Mn, a coarser mesh of k-points may change the gradient by up to a quarter, or by 0.04 × 10²¹ V/m² where it is small.", "The gradients are those of the magnetic state, whose order, uneven filling of the orbitals or slight distortion can give a site a gradient or an asymmetry that the structure's symmetry forbids. Where it makes a site's atoms differ, the largest is given. Vzz runs from −1.88 to −1.74 at Zr2. An NQR line leaves out the hyperfine field of that order, which would split it."]}, "run_times": {"this_property": ["r²SCAN single point with electric field gradients, 2 runs (18 atoms, spin-polarised): 2.6 min (264 k-points) and 4.6 min (560 k-points) on 16 vCPUs (AMD EPYC).", "r²SCAN single point (18 atoms, 312 k-points, spin-polarised): 3.7 min on 16 vCPUs (AMD EPYC).", "Together these used 2.9 vCPU-hours."]}}